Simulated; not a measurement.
{"step": "CHC(C)O* + O* → CC(C)O* + OH*", "face": "Mo(111)", "about": "Part of a network of reactions for the thermal atomic layer deposition of Mo on itself. The slab was cut from the crystal at rev-vdW-DF2's lattice (a = 3.149 Å), and is 9.7 Å thick, with its lowest 50% of atoms held. In rev-vdW-DF2 its surface energy is 8% above that of the lowest face that was tried, (110). In rev-vdW-DF2's tests of this slab with Cl, CO and an adatom, a finer k-mesh than the energies' moved an energy of adsorption by up to 0.03 eV (1.5%), a wider cell (where the site was the same) by 0.010 eV (0.6%), and more held layers by 0.06 eV (3.7%), where the percentages are of those energies' mean size.", "method": "Plane-wave PAW DFT in our DFT code. rev-vdW-DF2 made the structures and vibrations, from starts that learned potentials proposed, and r²SCAN+rVV10, optB88-vdW and RPBE are single points on those structures. optB88-vdW is close kin to rev-vdW-DF2, so their agreement shows little, and RPBE has no dispersion, so it binds large fragments too weakly. A star marks what is adsorbed. Each fragment is alone in its cell on a clean face, where a film that grows is crowded and rough. Energies are electronic, with no zero-point energy unless they say so. The slab is Mo84, with its lowest 42 atoms held, in a cell of 1.20 nm² by 25 Å, with a dipole correction. Its k-mesh is 2×2 shifted for structures and 3×3 shifted for energies, which are extrapolated from a Gaussian smearing of 0.2 eV. Each energy had a search for lower electronic states. rev-vdW-DF2's also tested for a magnet, and the other methods have spin only where it found one. Wavenumbers are with the slab held still, so by the reduced mass the stretch of a bond to one of its atoms is too low, by up to about half where that atom is much the lighter. Reactants and products are each at their lowest found, and apart, from runs that aren't among those timed here. Atoms count as bonded within 1.22 times the sum of their covalent radii plus 0.1 Å, and hollows of different stacking aren't told apart.", "search": "The learned potential PET-MAD began 18 scans and 40 guesses with the bonds half made, and refined the lowest, which it also tried at 24 other places. Another learned potential climbed from 32 copies of the lowest tops. DFT tried 2 of the lowest paths, and a lower one may exist. Moves between sites and conformers are taken to be faster than the step. One calculator jumped between all these structures, which is the likely cause of any warning on its trajectory's energy.", "known_errors": ["Against 15 barriers of small molecules on Ru, Rh, Ir and NiAl, derived from measurements (three are those of functionals that match molecular beams, one of them RPBE), the mean absolute error was 0.41 eV (46% of the mean size) in rev-vdW-DF2, 0.50 (55%) in r²SCAN+rVV10, 0.35 (39%) in optB88-vdW and 0.16 (18%) in RPBE. On average rev-vdW-DF2 put the 7 from the gas 0.56 eV (77%) too low, the 5 splittings on the surface 0.29 eV (31%) too low and the 3 recombinations 0.28 eV (22%) too high. In rev-vdW-DF2, 29 differences between them of over 0.2 eV (0.87 on average) were 58% off, and 86% had the right sign. So rev-vdW-DF2 missed our pass mark (0.2 eV and 25%, with differences under 50% off and 85% right in sign). RPBE met it. Trends between faces are barely tested. No measured case had a halogen, a precursor or a large ligand, or was on Mo or a silicide.", "A random 162 steps were searched again on PET-MAD alone, about three times as hard and from another seed. In rev-vdW-DF2 its top was over 0.1 eV lower (about 14% of a typical barrier) in 24, and that much higher in 11. Only 10 of the lower ones were converged saddles that lead to the products, and those were at most 0.5 eV lower.", "As a test of the program alone, VASP made r²SCAN+rVV10 single points on the same structures for 1099 steps of smaller fragments without spin. Its barriers differed from our DFT code's by a mean 0.004 eV (0.6% of their mean size), and by at most 0.03."], "outcome": "The top is a saddle that was converged on DFT's forces, with a negative curvature along its mode. DFT relaxations from its two sides gave the structures before and after it. Those could stop at 0.05 eV/Å, so either may be a shelf and no true minimum.", "top_above_the_reactants_eV": {"rev-vdW-DF2": 1.84, "r²SCAN+rVV10": 2.03, "optB88-vdW": 1.85, "RPBE": 1.58, "range": "0.45 eV, 25% of their mean size (0.19 eV without RPBE)"}, "reaction_energy_eV": {"rev-vdW-DF2": 1.0, "r²SCAN+rVV10": 0.95, "optB88-vdW": 0.99, "RPBE": 0.86, "range": "0.14 eV, 15% of their mean size (0.05 eV without RPBE)", "signs": "agree"}, "rates": {"about": "By transition-state theory, at kT/h over the highest in free energy of the top and the two sides, with no tunnelling, diffusion or count of equivalent paths. Where two fragments meet, a constant is per site, and is to be multiplied by both coverages. The adsorbate's atoms vibrate harmonically on a rigid slab, with imaginary modes and those under 50 cm⁻¹ raised to that, which understates the entropy of what is loosely bound.", "°C": [200, 300, 400], "forward": {"rev-vdW-DF2_zero_point_change_to_the_top_eV": -0.14, "rev-vdW-DF2_prefactor_over_the_top_at_300_°C_per_s": "1.2e+13", "log10_rate_constant_per_s": {"rev-vdW-DF2": [-5.1, -1.9, 0.4], "r²SCAN+rVV10": [-7.1, -3.5, -1.0], "optB88-vdW": [-5.2, -1.9, 0.3], "RPBE": [-2.3, 0.4, 2.3], "range": [4.8, 3.9, 3.3], "range_without_RPBE": [2.0, 1.6, 1.4]}}, "backward": {"rev-vdW-DF2_zero_point_change_to_the_top_eV": -0.15, "rev-vdW-DF2_prefactor_over_the_top_at_300_°C_per_s": "4.3e+12", "log10_rate_constant_per_s": {"rev-vdW-DF2": [5.3, 6.6, 7.5], "r²SCAN+rVV10": [2.7, 4.5, 5.7], "optB88-vdW": [5.2, 6.5, 7.4], "RPBE": [6.5, 7.6, 8.4], "range": [3.8, 3.1, 2.7], "range_without_RPBE": [2.6, 2.1, 1.8]}}}, "in_rev-vdW-DF2": {"apart": {"CHC(C)O*": "C to 4 Mo; C to 2 Mo; C to 3 Mo; O to 2 Mo", "O*": "O to 4 Mo", "CC(C)O*": "C to 4 Mo (×2); C to 2 Mo; O to 2 Mo", "OH*": "O to 2 Mo"}, "along_the_path": {"before": {"eV_against_the_top_on_the_structures_mesh": -1.31, "parting_C3–H4_Å": 1.1, "forming_H4–O6_Å": 3.08, "bonded": "C to 4 Mo; C to 2 Mo; C to 3 Mo; O to 2 Mo; O to 1 Mo"}, "top": {"eV_against_the_top_on_the_structures_mesh": 0.0, "parting_C3–H4_Å": 1.45, "forming_H4–O6_Å": 1.23, "bonded": "C to 4 Mo; C to 2 Mo; C to 3 Mo; O to 2 Mo; O to 1 Mo"}, "after": {"eV_against_the_top_on_the_structures_mesh": -0.78, "parting_C3–H4_Å": 3.69, "forming_H4–O6_Å": 0.97, "bonded": "C to 4 Mo (×2); C to 2 Mo; O to 2 Mo; O to 1 Mo"}}, "at_the_top": {"bonds_to_the_slab_Å": {"C1–Mo(s)": [2.12, 2.19, 2.21, 2.28], "C2–Mo(s)": [2.31, 2.66], "C3–Mo(s)": [2.16, 2.29, 2.4], "O5–Mo(s)": [2.15, 2.32], "O6–Mo(s)": [1.82]}, "own_bonds_Å": {"C1–C2": 1.44, "C2–C3": 1.45, "C2–O5": 1.39, "H4–O6": 1.23}, "bader_charge_e": -2.9, "bader_charges_e": {"C1": -0.94, "C2": 0.41, "C3": -0.79, "H4": 0.47, "O5": -1.06, "O6": -0.98}, "work_function_eV": {"clean": 4.27, "with_it": 4.79}, "d_band_centre_of_the_bonded_atoms_when_clean_eV": -0.16, "largest_move_of_a_slab_atom_Å": 0.26, "wavenumbers_cm-1": "1535i 162 219 265 274 316 379 394 420 526 597 630 712 858 986 1071 1152 1243", "structure_Å": "C1 0.00 0.00 0.45; C2 1.22 -0.44 1.07; C3 1.50 -1.85 1.14; H4 1.97 -3.05 1.80; O5 2.21 0.50 1.36; O6 2.31 -4.23 1.86; Mo(s) 0.88 -0.25 -1.56; Mo(s) -1.79 0.20 -0.68; Mo(s) -0.03 2.15 0.03; Mo(s) -0.64 -2.15 0.09; Mo(s) 3.27 -0.85 0.07; Mo(s) 1.73 -2.81 -0.79; Mo(s) 2.60 1.68 -0.59; Mo(s) 2.50 -5.02 0.23"}}, "run_times": ["a search for a fragment's poses with the learned potential PET-MAD (89 atoms): 634 s on 16 vCPUs (Intel Xeon).", "a search for a step's saddles with the learned potential PET-MAD (90 atoms): 1,180 s on 16 vCPUs (AMD EPYC).", "rev-vdW-DF2 search for a saddle and its ends in our DFT code, with the learned potential PET-MAD choosing the steps (90 atoms): 988 s on 16 vCPUs (AMD EPYC).", "rev-vdW-DF2 relaxation of a slab in our DFT code (84 atoms): 71 s on 16 vCPUs (Intel Xeon).", "rev-vdW-DF2 single point on a slab in our DFT code, with a search for lower electronic states, 3 runs (84 to 90 atoms): 55 to 938 s each on 16 vCPUs (AMD EPYC, Intel Xeon).", "r²SCAN+rVV10 single point on a slab in our DFT code, with a search for lower electronic states, 2 runs (84 to 90 atoms): 183 to 262 s each on 16 vCPUs (AMD EPYC).", "optB88-vdW single point on a slab in our DFT code, with a search for lower electronic states, 2 runs (84 to 90 atoms): 81 to 369 s each on 16 vCPUs (Intel Xeon).", "RPBE single point on a slab in our DFT code, with a search for lower electronic states, 2 runs (84 to 90 atoms): 106 to 168 s each on 16 vCPUs (Intel Xeon).", "searches for saddles and their ends with a learned potential, and not DFT (90 atoms): 23 s on one shared H100.", "rev-vdW-DF2 force constants of an adsorbate by finite differences in our DFT code (90 atoms): 1,327 s on 16 vCPUs (Intel Xeon)."]}